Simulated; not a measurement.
{"formula": "SrLaRh2Al4", "space_group": "Amm2", "property": "optical response and colour of a metal", "method": {"name": "r²SCAN", "program": "dft", "known_error": "In our tests on 21 metals, its reflectance near 633 nm missed the measured one by 4 percentage points in the median, but by 19 to 28 in copper, TiN and AuAl₂, and in an earlier test by 38 in VN."}, "notes": ["The spectrum is that of independent particles, without local fields or spin–orbit coupling. The free electrons' damping isn't calculated, but taken as 0.1 eV. The transitions between bands are smeared by 0.1 eV, and their lifetimes, which would smooth peaks and dips, are left out.", "A reflectance is a flat surface's at normal incidence, and the colour is that of its mirror reflection in daylight. They and ε are means over polarisations. The film is free-standing and has that mean ε, and the sunlight is AM1.5G. The sphere is far smaller than the wavelength, and a value for a range is a mean over photon energy. The dip is the lowest clear local minimum from 390 to 750 nm, and its place is only rough.", "r²SCAN misplaces the f levels of La, so the transitions from or to them are unreliable.", "The lowest plasmon is taken as the first energy at which ε₁ rises through zero with an ε₂ under 2, or under 5 if that zero is sharp. The strongest peak of energy loss can lie far higher. Over 8 eV ε₁ often grazes zero, so the plasmon can be many eV wide, and another zero could have counted. Its energy hasn't been tested against measurement."], "values": {"unscreened_plasma_energy_of_free_electrons_eV": 3.64, "least_unscreened_plasma_energy_over_polarisations_eV": 3.03, "polarisation_of_plasmon_and_onset": "along b", "lowest_plasmon_eV": 13.69, "interband_onset_eV": null, "reflectance_percent": {"450 nm": 48, "550 nm": 45, "633 nm": 51, "650 nm": 53}, "permittivity_at_633_nm": {"ε1": -2.6, "ε2": 11}, "dip_in_reflectance": {"wavelength_nm": 520, "reflectance_percent": 44}, "interband_ε2": {"0.5 eV": 86, "0.75 eV": 45, "1 eV": 32, "1.25 eV": 23, "1.5 eV": 17, "2 eV": 11, "3 eV": 11, "5 eV": 5.5}, "plasmonic_quality_−ε1/ε2_at_633_nm": 0.23, "colour_CIELAB": {"L*": 74, "a*": 5, "b*": -1, "C*": 5}, "sunlight_absorbed_by_an_opaque_piece_percent": 42, "daylight_through_a_10_nm_film_percent": 37, "width_of_hyperbolic_range_eV": 0.0, "absorption_of_a_small_sphere_in_water_um2_per_um3": {"400 to 700 nm": 21, "700 to 1350 nm": 6.8}, "mean_interband_ε2_from_800_to_2500_nm": 36}, "structure": {"cell": {"a": 7.329, "b": 4.234, "c": 10.918}, "sites": [["Sr", "2a", 0, 0, 0], ["La", "2b", 0.5, 0, 0.0992], ["Rh", "2a", 0, 0, 0.2679], ["Rh", "2b", 0.5, 0, 0.8396], ["Al", "4c", 0.1898, 0, 0.7281], ["Al", "4c", 0.3089, 0, 0.3726]], "relaxed_in": "r²SCAN", "starting_structure": "a calculated one from the Open Quantum Materials Database"}, "ground_state": {"method": "r²SCAN", "program": "dft", "energy_above_hull_meV_per_atom": 40, "magnetic_order": "none"}, "notes_on_the_results": {"notes": ["The free electrons' plasma energy is 3.64 eV (3.6 along a, 4.2 along b and 3.0 along c). The plasmon is given for light polarised along b, where the crystal conducts best. That polarisation's ε₁ first rises through zero at 4.27 eV, but with an ε₂ of 5.8 that is too damped to count as a plasmon. The lowest zero that is sharp, or has little loss, is the plasmon at 13.69 eV.", "For light polarised along b, the ε₂ of the transitions between bands is already over 1 at 0.3 eV, the lowest energy that is looked at, so no onset is given. A clear window, in which it stays under 1 just above the plasmon, is looked for only where the plasmon lies under 5 eV.", "At 633 nm, by axis, ε is −2.3 + 11i along a, −6.9 + 10i along b and 1.3 + 13i along c. Depending on the polarisation, it reflects 48% along a, 60% along b and 45% along c, a contrast of 15 points.", "The absorption of a small sphere of it in water has no strong, clear peak between 0.5 and 5 eV, but rises to 73 μm² per μm³ by 5 eV. The sphere's plasmon needs ε₁ near −3.5 and a small ε₂.", "From 1.82 eV to 3.32 eV, ε₁ is negative for one polarisation and positive for another, and that is the widest of several such stretches. But to count as hyperbolic it has to be larger in size than ε₂ in both, and no such range is 0.05 eV wide. Within that stretch it comes nearest at 2.44 eV, where ε is 1.9 + 11i along a, −1.9 + 10i along b and 2.4 + 13i along c."]}, "run_times": {"this_property": ["r²SCAN single point with independent-particle optics (8 atoms, 320 k-points, 80-point k-mesh for the optics, 111 bands, k·p interpolation between the k-points): 96 s on 4 vCPUs (AMD EPYC)."]}}